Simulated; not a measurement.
{"film": "amorphous MgSiO₃", "guest": "Nb", "method": "Plane-wave PAW DFT in our DFT code, at Γ, in fixed periodic cells with one added atom of the guest. Many starts were proposed by a learned potential, and r²SCAN found every structure here, with a cutoff of 330 eV, coarse grids and a held total spin. Energies are single points at those structures, with a free spin and the program's search for lower electronic states, in r²SCAN, r²SCAN+rVV10 and PBEsol at 570 eV, and in HSE06 and DD-PBE0 at 510 eV. (The cutoffs are smooth, and the program's warnings quote their upper ends, 10% higher.) Another method may prefer another site, spin or path than r²SCAN's. DD-PBE0 is PBE0 with 1/ε∞ of exact exchange, here 0.4. A full shell with a wide gap was tested for a magnetic state only in r²SCAN. There is no spin–orbit coupling, and no thermal or zero-point term. A cell's highest filled and lowest empty Kohn–Sham levels are given where they lie at the guest, shifted for its images, which can put them outside the gap.", "cells": "The film is modelled by 5 periodic cells, with no surface, which were chosen from 8 for a low energy and a wide gap. They were quenched from the melt, with springs to keep hot anions from pairing: 5 by the learned potential NEP89, under 1 GPa, at a median of about 9 K/ps. The learned potential PET-MAD-S 1.6 then annealed each briefly and kept whichever of 210 or more local disturbances lowered it, and r²SCAN+rVV10 relaxed it to zero stress. This record uses 2 of them.", "check_against_measurements": "We found no measured energy of solution or charge level to check these against. Ten ions' bonds in silica, two silicate glasses and As₂Se₃ were a mean of 3.7% from those in X-ray absorption, and mostly too long, which missed our mark of 3%. The measured ions have compensating charges nearby, which these lack, and six are in a glass of another composition.", "known_errors": "Cells scatter by a median 0.14 eV, and in 10 trials another seed's first search moved the stablest energy by a mean of 0.15 eV (each about 6% of a typical one), and at worst by 0.65 eV. In cells four times as large, 9 energies at charge +1 moved by a mean of 0.02 eV (about 1%), 16 at +2 by 0.10 eV (2%), and 10 at higher charges by 0.25 eV (5%), and at worst by 0.53 eV. About a tenth of charged sites have a potential that is centred away from the guest, and can be further off. VASP's r²SCAN, at the same structures, differed from 21 energies of solution by a mean of 0.04 eV (1.5%). A search twice as hard found a site over 0.1 eV lower for 16 of 81 charges, and ended that much higher for 3. Real films have rarer and deeper sites, and other defects, than a few small cells do, and their density may differ.", "film_alone": {"atoms_in_a_cell": {"Mg": 22, "O": 66, "Si": 22}, "density_g_per_cm3": 2.81, "r²SCAN_permittivity_at_Γ_as_a_median_of_three_cells": {"static": 7.14, "optical": 2.53}, "gap_at_Γ_eV": {"r²SCAN": 4.49, "r²SCAN+rVV10": 4.39, "PBEsol": 3.8, "HSE06": 5.57, "DD-PBE0": 7.84}}, "definitions": "An energy of solution is that of moving one atom from its own crystal (bcc Nb, relaxed in each semilocal method on a dense mesh), or from the vacuum, to the lowest site found in a cell. Any electrons go to or from the middle of that method's gap. A real contact sets another Fermi level, and each eV higher adds the charge × 1 eV, so a negative energy needn't mean that the metal dissolves. A charge is the whole cell's, and needn't be the guest's oxidation state. Its images are corrected by Kumagai and Oba's scheme. Charges from 0 to +4 were tried. A learned potential relaxed over 100 starts in a cell, in its voids and its bonds, and at each charge r²SCAN relaxed the lowest few and some others. In cell 1 r²SCAN also started from low sites found there for Au, Mn and Ga. In cell 2 r²SCAN also started from low sites found there for W, Ag and In. The guest replaces no atom, so a slow reaction with the film could end lower. A charge has values only if r²SCAN leaves no loose electron, hole or spin in the film in at least half of the cells, though the film's own bonds may take up or give a pair of electrons. A level under 0 or over the gap lies in a band. Two of the film's atoms count as bonded up to 0.33 Å over their covalent radii's sum, unless both are Si, Ge, B or P and they share two or more N, O or C neighbours. A bond is listed as broken or made only if their distance also changes by over 0.5 Å, and a metal's contacts with metals, Si or Ge aren't listed.", "stablest_charge_at_mid-gap": {"r²SCAN": "+3", "r²SCAN+rVV10": "+3", "PBEsol": "+4", "HSE06": "+4", "DD-PBE0": "+4"}, "references'_moments_μB": {"the_free_atom": 5.0}, "mean_charge_levels_over_the_valence_edge_eV": {"r²SCAN": {"+4/+3": 2.02, "+3/+2": 2.48, "+2/+1": 3.02, "+1/0": 3.17}, "r²SCAN+rVV10": {"+4/+3": 2.04, "+3/+2": 2.47, "+2/+1": 2.97, "+1/0": 3.18}, "PBEsol": {"+4/+3": 2.16, "+3/+1": 2.28, "+1/0": 2.79}, "HSE06": {"+4/+3": 2.79, "+3/+2": 3.38, "+2/+1": 3.95, "+1/0": 4.04}, "DD-PBE0": {"+4/+3": 3.95, "+3/+2": 4.72, "+2/0": 5.58}}, "methods_agree_on": {"the_stablest_charge": false, "the_sign_from_its_crystal": true, "the_sign_from_the_free_atom": true}, "by_charge": {"0": {"mean_from_its_crystal_eV": {"r²SCAN+rVV10": 3.03, "PBEsol": 3.22}, "mean_from_the_free_atom_eV": {"r²SCAN+rVV10": -3.73, "PBEsol": -4.48, "HSE06": -2.96, "DD-PBE0": -2.6}, "r²SCAN_lowest_sites": {"cell 1": {"film's_bonds_changed": {"broken": {"Mg–O": 6, "Si–O": 2}, "made": {"Mg–O": 6}}, "guest's_Bader_charge_e": 1.82, "cell's_moment_μB": 1.0, "guest's_Hirshfeld_moment_μB": 0.66, "highest_filled_level": {"over_the_film's_valence_edge_eV": 2.76, "share_on_the_guest": 0.58}, "lowest_empty_level": {"over_the_film's_valence_edge_eV": 3.97, "share_on_the_guest": 0.6}}, "cell 2": {"film's_bonds_changed": {"broken": {"Mg–O": 9, "Si–O": 3}, "made": {"Mg–O": 6}}, "guest's_Bader_charge_e": 1.95, "cell's_moment_μB": 1.0, "guest's_Hirshfeld_moment_μB": 0.8, "highest_filled_level": {"over_the_film's_valence_edge_eV": 2.62, "share_on_the_guest": 0.67}, "lowest_empty_level": {"over_the_film's_valence_edge_eV": 4.03, "share_on_the_guest": 0.55}}}}, "+1": {"mean_from_its_crystal_eV": {"r²SCAN": 2.22, "r²SCAN+rVV10": 2.05, "PBEsol": 2.33}, "mean_from_the_free_atom_eV": {"r²SCAN": -4.2, "r²SCAN+rVV10": -4.71, "PBEsol": -5.38, "HSE06": -4.21, "DD-PBE0": -4.16}, "r²SCAN_lowest_sites": {"cell 1": {"charge_correction_in_that_eV": 0.28, "film's_bonds_changed": {"broken": {"Mg–O": 6, "Si–O": 1}, "made": {"Mg–O": 5}}, "guest's_Bader_charge_e": 1.78, "cell's_moment_μB": 0, "highest_filled_level": {"over_the_film's_valence_edge_eV": 2.35, "share_on_the_guest": 0.59}, "lowest_empty_level": {"over_the_film's_valence_edge_eV": 3.84, "share_on_the_guest": 0.59}}, "cell 2": {"from_its_crystal_eV": 2.14, "charge_correction_in_that_eV": 0.32, "film's_bonds_changed": {"broken": {"Mg–O": 6, "Si–O": 2}, "made": {"Mg–O": 2}}, "neighbours_Å": "O 1.88, O 2.06, O 2.07, O 2.12", "guest's_Bader_charge_e": 1.97, "cell's_moment_μB": 2.0, "guest's_Hirshfeld_moment_μB": 1.59, "highest_filled_level": {"over_the_film's_valence_edge_eV": 1.8, "share_on_the_guest": 0.72}, "lowest_empty_level": {"over_the_film's_valence_edge_eV": 3.36, "share_on_the_guest": 0.67}}}}, "+2": {"mean_from_its_crystal_eV": {"r²SCAN+rVV10": 1.28, "PBEsol": 2.05}, "mean_from_the_free_atom_eV": {"r²SCAN": -4.97, "r²SCAN+rVV10": -5.48, "PBEsol": -5.65, "HSE06": -5.37, "DD-PBE0": -5.93}, "r²SCAN_lowest_sites": {"cell 1": {"charge_correction_in_that_eV": 1.03, "film's_bonds_changed": {"broken": {"Mg–O": 1}, "made": {"Mg–O": 1}}, "neighbours_Å": "O 2.15, O 2.18, O 2.32, O 2.36, O 2.84, O 2.87", "guest's_Bader_charge_e": 1.5, "cell's_moment_μB": 3.0, "guest's_Hirshfeld_moment_μB": 2.39, "highest_filled_level": {"over_the_film's_valence_edge_eV": 1.74, "share_on_the_guest": 0.75}}, "cell 2": {"charge_correction_in_that_eV": 0.94, "film's_bonds_changed": {"broken": {"Mg–O": 18}, "made": {"Mg–O": 16}}, "neighbours_Å": "O 2.16, O 2.16, O 2.19, O 2.29, O 2.32", "guest's_Bader_charge_e": 1.51, "cell's_moment_μB": 3.0, "guest's_Hirshfeld_moment_μB": 2.31, "highest_filled_level": {"over_the_film's_valence_edge_eV": 2.24, "share_on_the_guest": 0.72}}}}, "+4": {"mean_from_its_crystal_eV": {"r²SCAN": 1.44, "r²SCAN+rVV10": 1.16, "PBEsol": 1.29}, "mean_from_the_free_atom_eV": {"r²SCAN": -4.98, "r²SCAN+rVV10": -5.6, "PBEsol": -6.41, "HSE06": -5.97, "DD-PBE0": -6.76}, "r²SCAN_lowest_sites": {"cell 1": {"charge_correction_in_that_eV": 3.55, "film's_bonds_changed": {"broken": {"Mg–O": 7}, "made": {"Mg–O": 6}}, "guest's_Bader_charge_e": 2.48, "cell's_moment_μB": 1.0, "guest's_Hirshfeld_moment_μB": 0.79, "highest_filled_level": {"over_the_film's_valence_edge_eV": 0.28, "share_on_the_guest": 0.68}, "lowest_empty_level": {"over_the_film's_valence_edge_eV": 1.45, "share_on_the_guest": 0.65}}, "cell 2": {"from_its_crystal_eV": 0.78, "charge_correction_in_that_eV": 3.26, "film's_bonds_changed": {"broken": {"Mg–O": 17}, "made": {"Mg–O": 14}}, "guest's_Bader_charge_e": 2.52, "cell's_moment_μB": 1.0, "guest's_Hirshfeld_moment_μB": 0.81, "highest_filled_level": {"over_the_film's_valence_edge_eV": 0.09, "share_on_the_guest": 0.7}, "lowest_empty_level": {"over_the_film's_valence_edge_eV": 1.6, "share_on_the_guest": 0.68}}}}}, "doubts": ["The cells are too small for a higher charge, which may be stabler.", "Some of these results are doubtful; see the notes after them."], "notes_on_the_results": {"doubts": ["At charge +2 in cell 2, the film ends 0.68 eV lower in r²SCAN once the guest is taken out again, and that gain isn't counted.", "At charge +3 in cell 2, the film ends 0.68 eV lower in r²SCAN once the guest is taken out again, and that gain isn't counted.", "At charge +4 in cell 2, the film ends 0.20 eV lower in r²SCAN once the guest is taken out again, and that gain isn't counted."]}, "run_times": ["the guest's starting places, by geometry alone, 2 runs: 12 to 14 s each on 4 vCPUs (AMD EPYC 9755).", "relaxations with a learned potential, and not DFT, 20 runs (111 atoms): 4 to 47 s each on one shared H100.", "relaxations at each charge, in r²SCAN at the searches' cutoff, in our DFT code, 2 runs (111 atoms): 227 to 339 s each on one H100.", "relaxations at each charge, in r²SCAN at the searches' cutoff, in our DFT code, 11 runs (111 atoms): 372 to 1,942 s each on 4 vCPUs (AMD EPYC 9755).", "single points in r²SCAN, then r²SCAN+rVV10, then PBEsol, with the search for lower states, in our DFT code, 12 runs (110 to 111 atoms): 44 to 666 s each on 8 vCPUs (AMD EPYC, AMD EPYC 9755).", "single points in HSE06, then DD-PBE0, with the search for lower states, in our DFT code, 2 runs (110 atoms): 12 s each on one H200.", "relaxations of the film with the guest taken out, in r²SCAN at the searches' cutoff, in our DFT code, 6 runs (110 atoms): 178 to 932 s each on 4 vCPUs (AMD EPYC 9755).", "single points in r²SCAN, with the search for lower states, in our DFT code, 6 runs (110 atoms): 50 to 383 s each on 8 vCPUs (AMD EPYC 9755).", "single points in HSE06, then DD-PBE0, with the search for lower states, in our DFT code, 10 runs (111 atoms): 27 to 64 s each on one H100.", "the free atom in r²SCAN, in our DFT code (1 atoms): 62 s on 8 vCPUs (AMD EPYC).", "the free atom in r²SCAN+rVV10, in our DFT code (1 atoms): 88 s on 8 vCPUs (AMD EPYC).", "the free atom in PBEsol, in our DFT code (1 atoms): 135 s on 8 vCPUs (AMD EPYC).", "the free atom in HSE06, in our DFT code (1 atoms): 79 s on 8 vCPUs (AMD EPYC).", "the free atom in DD-PBE0, in our DFT code (1 atoms): 199 s on 8 vCPUs (AMD EPYC 9755).", "the guest's own crystal, relaxed in r²SCAN, in our DFT code (1 atoms): 11 s on 8 vCPUs (AMD EPYC).", "the guest's own crystal, relaxed in r²SCAN+rVV10, in our DFT code (1 atoms): 13 s on 8 vCPUs (AMD EPYC).", "the guest's own crystal, relaxed in PBEsol, in our DFT code (1 atoms): 10 s on 8 vCPUs (AMD EPYC)."]}